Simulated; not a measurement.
{"formula": "Sm2ErYP4", "space_group": "P2/m", "property": "vacancy", "of": {"defect": "Er vacancy", "charge": 0}, "method": {"name": "r²SCAN supercell, relaxed in a fixed cell", "program": "our DFT code", "known_error": "In 25 pure metals the vacancy's energy was 0.3 eV from the measured one on average and up to 1.1 eV off; no alloy or metallic compound was checked, and of magnetic compounds only two oxides, whose O vacancies were 0.3 and 0.9 eV too high."}, "notes": ["It is in a supercell of 48 atoms that repeats every 10.7 Å.", "Its cell was run without spin, so no moment was looked for. The defect shifts the Fermi level of so small a cell, so the energy can lie 0.5 eV above a lone defect's.", "In the compound the chemical potential of Er is at most its element's, and wherever it is lower, the vacancy costs less by as much.", "The remaining notes are on the crystal's structure and ground state.", "Sm and Er are calculated as trivalent, with their 4f electrons held in the core, so those moments and levels are left out. Their PAW files are pslibrary's, regenerated with an added f projector that was set by agreement with VASP."], "values": {"formation_energy_with_its_atom_put_in_its_element_eV": 7.66, "the_same_with_no_atom_moved_eV": 7.86, "element_as": "hcp Er (space group P6_3/mmc; taken without spin, though weak 5d moments would lower that metal by about 20 meV per atom in r²SCAN with 4f frozen)", "change_of_net_moment_without_4f_moments_muB": null}, "structure": {"cell": {"a": 7.015, "b": 4.051, "c": 7.016, "beta": 109.48}, "sites": [["Sm", "1a", 0, 0, 0], ["Sm", "1f", 0, 0.5, 0.5], ["Er", "1e", 0.5, 0.5, 0], ["Y", "1g", 0.5, 0, 0.5], ["P", "2m", 0.2576, 0, 0.754], ["P", "2n", 0.2565, 0.5, 0.2507]], "relaxed_in": "r²SCAN", "starting_structure": "a calculated one from the Alexandria database"}, "ground_state": {"method": "r²SCAN", "program": "our DFT code", "energy_above_hull_meV_per_atom": 5, "magnetic_order_without_4f_moments": "none"}, "notes_on_the_results": {"notes": ["Relaxing moves the nearest atoms: 6 P by 0.09 Å outwards.", "A learned potential (PET-OMat) gave DFT its first guess, and found no other low minimum by pushing the atoms around this vacancy.", "The 4f electrons of Sm and Er are held in the core, so their moments are left out, and their number can't change beside a vacancy."]}, "run_times": {"this_property": ["The learned potential PET-OMat, relaxations of a supercell with a vacancy (47 atoms, 1 defect position): 31 s on 16 vCPUs (AMD EPYC).", "Our DFT code, r²SCAN relaxation in a fixed cell, 2 runs (18 k-points, 4 steps): 33 s (48 atoms) and 49 s (47 atoms) on 16 vCPUs (Intel Xeon).", "Our DFT code, r²SCAN single point, 3 runs: from 39 s (47 atoms, 18 k-points) to 4.0 min (47 atoms, 144 k-points) on 16 vCPUs (Intel Xeon), summing to 5.6 min.", "Our DFT code, r²SCAN single point (8 atoms, 108 k-points): 18 s on 4 vCPUs (Intel Xeon).", "Together these used 2.0 vCPU-hours.", "Its runs, timed or not, include those on the perfect crystal, but not any shared ones behind its element's energy."]}}